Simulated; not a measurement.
{"formula": "Hf2Ti2N3", "space_group": "C2/m", "property": "surface energy and work function", "of": {"face": "(1 0 0)", "terminations": ["Hf, with Ti at 0.27 Å beneath it as cut", "N, with Hf at 1.18 Å beneath it as cut"]}, "method": {"name": "r²SCAN on a slab", "program": "dft", "known_error": "In our r²SCAN tests, work functions were 0.2 eV too low on average and up to 0.7 (37 faces of 16 crystals), and five elements' mean surface energies within 21% of measurement; compounds' are untested."}, "notes": ["The surface stress is rough: in our test on one face of a metal, it went from 0.8 to 1.9 N/m with the mesh and the thickness.", "The cut breaks 24.2 Hf–Ti (3.08 Å), 12.1 Hf–N (2.27 Å), 6.0 Hf–Hf (3.28 Å) and 6.0 Ti–N (2.07 Å) bonds per nm², for the two new faces together.", "The slab's two sides differ, so its energy and stress are their means, and any pair of numbers is in the order of the terminations.", "The slab is bare and stoichiometric. A learned potential (PET-OMat) chose its cut and starting positions, from which r²SCAN relaxed it, with its middle held. A reconstruction may have been missed, and no other thickness was tried.", "The values leave out spin–orbit coupling."], "values": {"mean_surface_energy_J_per_m2": 2.8, "work_function_eV": [4.69, 5.13], "mean_tensile_surface_stress_averaged_over_directions_N_per_m": 0.1, "outer_atoms_move_out_from_slab_middle_A": [{"Hf": -0.07}, {"N": -0.23}]}, "structure": {"cell": {"a": 10.553, "b": 3.137, "c": 5.27, "beta": 105.55}, "sites": [["Hf", "4i", 0.3841, 0, 0.1541], ["Ti", "4i", 0.1428, 0, 0.3559], ["N", "2a", 0, 0, 0], ["N", "4i", 0.2477, 0, 0.7531]], "relaxed_in": "r²SCAN", "starting_structure": "a calculated one from the Open Quantum Materials Database", "slab": {"atoms": 21, "thickness_A": 15.2, "surface_cell": {"a": 3.14, "b": 5.27, "gamma": 90.0}}}, "ground_state": {"method": "r²SCAN", "program": "dft", "energy_above_hull_meV_per_atom": 0, "magnetic_order": "none"}, "notes_on_the_results": {"notes": ["Another cut of this face gives 2.8 J/m²."]}, "run_times": {"this_property": ["The learned potential PET-OMat, first guess at the structure, which DFT may not use (7 atoms): 9 s on 4 vCPUs (Intel Xeon).", "The learned potential PET-OMat, screening and relaxations of candidate slabs, 3 runs (at most 112 atoms): from 33 s (1 face) to 2.5 min (16 faces) on 16 vCPUs (AMD EPYC), summing to 3.8 min.", "r²SCAN relaxation in a fixed cell, 3 runs (cell with vacuum): from 52 s (35 atoms, 36 k-points, 6 steps) to 86 s (42 atoms, 48 k-points, 7 steps) on 16 vCPUs (AMD EPYC), summing to 3.3 min.", "r²SCAN relaxation in a fixed cell (21 atoms, 84 k-points, cell with vacuum, 6 steps): 92 s on 4 vCPUs (AMD EPYC).", "r²SCAN single point, 2 runs (cell with vacuum): 2.1 min (21 atoms, 180 k-points) and 5.2 min (35 atoms, 81 k-points) on 4 vCPUs (Intel Xeon 6975P-C).", "r²SCAN single point, 4 runs: from 29 s (7 atoms, 2,574 k-points) to 73 s (42 atoms, 108 k-points, cell with vacuum) on 16 vCPUs (AMD EPYC), summing to 3.2 min.", "r²SCAN single point, 2 runs (7 atoms): 81 s (2,349 k-points) and 81 s (2,340 k-points) on 4 vCPUs (AMD EPYC).", "Together these used 3.5 vCPU-hours.", "These runs were for 4 cuts of its faces together."]}}